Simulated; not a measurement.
{"material": "amorphous Zr₆₂Si₃₈", "family": "amorphous metals", "design": {"base": "Zr", "second": "Si", "second_percent": 38, "third": null, "third_percent": 0, "fourth": null, "fourth_percent": 0}, "nominal_atomic_percent": {"Si": 38.0, "Zr": 62.0}, "method": "One cell of this glass, which learned potentials quenched from the melt and DFT then relaxed. One cell's values scatter about the glass's. So fast a quench leaves more disorder than a real glass has, and the composition may really crystallise or unmix. VASP then calculated the cells in r²SCAN at one k-point, without spin. A cell counts as relaxed if no force is over 0.15 eV/Å. For the moduli, our DFT code relaxed the atoms of this cell further, to a tolerance of 0.01 eV/Å, in r²SCAN at one k-point, at VASP's volume and with spin treated as in VASP. No atom moved by more than 0.01 Å. Our DFT code then relaxed the atoms again under each of six strains, at ±1%. A cell gives no moduli if an atom then moves by over 0.15 Å. One k-point is coarse for a metal, so a finer mesh could move the moduli either way. The moduli are Voigt's averages, an upper bound. Neighbours are counted within the mean of their solid-angle shells, and their means are over the atoms. The mean bond length averages each kind of bond's median. The formation energy is from the elements' crystals and molecules, whose runs had their own cutoff and k-meshes, with no correction.", "check_against_measurements": {"summary": "Against measurements on amorphous metals, this method's mean error, and its root-mean-square error in a change, were: density 3% high and 9% (31 cases); Young's modulus 9% low and 17% (58 cases, and 2 with no value). Over amorphous materials of all sorts, they were 1% high and 2% for 50 bond lengths, and 1% high and 13% for 53 coordination numbers. No formation energy or thermal conductivity was compared. Magnetisations were compared almost only for alloys rich in Fe, Co and Ni. The spins start parallel, so a dilute alloy can keep a moment here and really be no ferromagnet, as Co₄₅Y₅₅ did, with 0.12 T. Moduli for which DFT relaxed the atoms under strain, as here, weren't compared with measurements. In those that were, a learned potential proposed how the atoms shift, which relaxes them less fully, and so gives stiffer values. So this record's method is probably further below measured moduli, on average, than that comparison shows.", "properties": {"density": {"bar": "missed, with an error in a change of 9%, against a bar of 5.5% and 80% for predicting no change", "least_change_taken_as_resolved": "10%"}, "Young's modulus": {"bar": "unchecked", "least_change_taken_as_resolved": "22%"}}}, "atoms_in_the_cell": {"Si": 38, "Zr": 62}, "density_g_per_cm3": 5.688, "youngs_modulus_gpa": 118.43, "mean_coordination": 11.84, "mean_bond_length_angstrom": 3.036, "formation_energy_ev_per_atom": -0.582, "bulk_modulus_gpa": 117.015, "shear_modulus_gpa": 44.478, "failures": [], "structure_from_the_learned_potential": {"cubic_cell_side_angstrom": 12.518, "positions_angstrom": {"Si": [[1.029, 7.94, 10.462], [9.823, 11.527, 9.482], [0.732, 12.245, 0.937], [8.648, 4.917, 5.143], [11.194, 3.823, 7.825], [4.884, 6.286, 10.261], [1.519, 8.356, 1.886], [4.603, 10.783, 11.982], [11.741, 9.788, 9.839], [11.188, 5.035, 0.217], [2.423, 5.656, 4.134], [6.866, 11.498, 11.234], [8.436, 7.762, 9.739], [2.557, 3.063, 0.255], [3.766, 1.728, 4.732], [4.69, 9.383, 9.634], [2.519, 4.593, 9.181], [3.431, 5.288, 0.264], [12.292, 5.492, 9.013], [10.323, 8.579, 3.531], [3.996, 11.27, 4.333], [10.811, 7.277, 5.809], [2.89, 11.972, 7.553], [0.211, 2.24, 6.749], [7.209, 10.018, 6.266], [0.254, 0.789, 3.005], [11.378, 2.888, 2.828], [6.627, 3.027, 2.23], [3.546, 4.098, 5.509], [1.671, 9.949, 6.944], [7.047, 5.526, 6.677], [7.989, 0.946, 1.816], [5.608, 2.352, 8.119], [5.335, 9.028, 1.216], [7.704, 0.938, 5.246], [10.032, 10.07, 1.583], [1.957, 0.487, 9.433], [7.394, 3.053, 11.378]], "Zr": [[9.052, 0.657, 11.749], [2.105, 10.31, 9.74], [7.205, 10.434, 8.88], [8.002, 8.186, 1.952], [12.457, 10.444, 2.96], [10.233, 3.752, 10.423], [9.053, 12.015, 6.95], [5.776, 1.19, 0.151], [0.992, 4.908, 1.907], [11.236, 4.31, 5.237], [1.064, 5.298, 11.404], [11.407, 7.634, 1.104], [12.101, 12.406, 10.909], [2.978, 7.404, 8.538], [0.054, 7.992, 7.806], [9.158, 3.29, 0.928], [0.192, 7.129, 3.989], [2.789, 1.127, 2.265], [1.306, 2.942, 4.331], [6.463, 8.335, 11.428], [9.583, 6.018, 7.786], [4.423, 9.839, 6.954], [12.425, 11.842, 7.849], [12.407, 2.405, 0.259], [4.783, 6.583, 5.308], [7.286, 5.117, 9.674], [8.472, 2.983, 7.11], [8.198, 7.718, 5.155], [3.143, 10.584, 1.819], [3.952, 7.057, 2.343], [9.379, 9.765, 11.506], [4.115, 3.891, 2.725], [8.771, 11.063, 3.965], [2.729, 0.415, 11.905], [8.784, 6.281, 12.321], [10.55, 1.396, 8.552], [1.692, 12.264, 5.142], [3.282, 8.025, 11.927], [7.506, 1.131, 9.455], [11.688, 9.985, 5.553], [5.793, 0.555, 3.299], [10.059, 5.776, 2.853], [4.464, 3.26, 10.588], [6.081, 5.129, 0.208], [6.346, 7.669, 8.025], [10.536, 0.234, 1.625], [8.867, 2.656, 3.786], [1.321, 5.079, 6.788], [6.937, 5.564, 3.131], [2.514, 8.847, 4.627], [5.776, 9.394, 3.923], [2.964, 2.175, 7.385], [4.72, 4.889, 7.821], [9.769, 9.159, 7.823], [7.267, 10.986, 1.256], [11.077, 0.799, 5.047], [4.707, 12.376, 9.532], [5.534, 0.062, 6.43], [0.622, 2.743, 9.524], [6.071, 3.221, 5.253], [0.221, 9.822, 12.428], [10.941, 7.169, 10.536]]}}, "structure_relaxed_by_dft": {"cubic_cell_side_angstrom": 12.52, "positions_angstrom": {"Si": [[1.001, 7.972, 10.602], [9.796, 11.531, 9.473], [0.758, 12.296, 0.928], [8.58, 4.877, 5.115], [11.136, 3.821, 7.797], [4.869, 6.263, 10.303], [1.537, 8.424, 1.88], [4.651, 10.809, 11.953], [11.766, 9.808, 9.852], [11.217, 5.038, 0.207], [2.419, 5.657, 4.137], [6.948, 11.487, 11.192], [8.419, 7.767, 9.693], [2.563, 3.106, 0.316], [3.771, 1.781, 4.762], [4.694, 9.446, 9.658], [2.425, 4.577, 9.129], [3.444, 5.299, 0.266], [12.265, 5.471, 9.028], [10.308, 8.6, 3.488], [3.984, 11.167, 4.314], [10.919, 7.229, 5.84], [2.879, 12.0, 7.585], [0.213, 2.212, 6.758], [7.185, 9.994, 6.23], [0.283, 0.779, 3.054], [11.396, 2.836, 2.854], [6.664, 3.0, 2.201], [3.525, 4.118, 5.541], [1.666, 9.963, 6.93], [7.04, 5.515, 6.729], [8.017, 0.866, 1.89], [5.656, 2.395, 8.123], [5.331, 9.043, 1.197], [7.651, 0.911, 5.26], [10.024, 10.091, 1.549], [1.929, 0.514, 9.463], [7.514, 3.074, 11.357]], "Zr": [[9.066, 0.675, 11.8], [2.091, 10.328, 9.78], [7.229, 10.399, 8.835], [7.988, 8.187, 1.943], [12.466, 10.487, 2.947], [10.204, 3.778, 10.437], [9.062, 11.983, 6.924], [5.873, 1.201, 0.106], [0.953, 4.804, 1.958], [11.188, 4.31, 5.215], [1.09, 5.299, 11.419], [11.467, 7.645, 1.085], [12.092, 12.393, 10.917], [2.987, 7.416, 8.593], [0.088, 8.023, 7.911], [9.237, 3.228, 0.961], [0.187, 7.134, 3.892], [2.78, 1.156, 2.288], [1.289, 2.95, 4.373], [6.492, 8.328, 11.419], [9.569, 6.029, 7.768], [4.406, 9.854, 6.951], [12.402, 11.828, 7.858], [12.425, 2.403, 0.227], [4.797, 6.559, 5.289], [7.271, 5.169, 9.676], [8.464, 2.968, 7.107], [8.25, 7.671, 5.132], [3.177, 10.611, 1.768], [3.965, 7.065, 2.334], [9.374, 9.748, 11.48], [4.155, 3.924, 2.739], [8.729, 11.082, 3.935], [2.808, 0.486, 11.928], [8.802, 6.243, 12.302], [10.521, 1.405, 8.563], [1.745, 12.266, 5.158], [3.339, 8.052, 11.917], [7.531, 1.101, 9.461], [11.733, 9.941, 5.524], [5.73, 0.546, 3.302], [10.027, 5.755, 2.818], [4.407, 3.286, 10.593], [6.112, 5.095, 0.162], [6.255, 7.672, 8.037], [10.582, 0.231, 1.631], [8.861, 2.601, 3.801], [1.226, 5.13, 6.752], [6.897, 5.573, 3.097], [2.481, 8.776, 4.648], [5.807, 9.318, 3.885], [2.964, 2.211, 7.447], [4.678, 4.921, 7.844], [9.837, 9.156, 7.842], [7.26, 10.968, 1.207], [11.103, 0.788, 5.087], [4.734, 12.423, 9.517], [5.463, 0.059, 6.402], [0.522, 2.74, 9.483], [6.078, 3.24, 5.301], [0.129, 9.912, 12.454], [10.937, 7.193, 10.529]]}}, "run_times": ["tight r²SCAN relaxation in our DFT code, 6 runs (100 atoms): 15 to 27 s each on 16 vCPUs (AMD EPYC).", "r²SCAN relaxations in our DFT code at a strain of each sign, 27 runs (100 atoms): 33 to 131 s each on 16 vCPUs (AMD EPYC, Intel Xeon)."]}